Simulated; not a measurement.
{"formula": "S4I2O15", "space_group": "P1", "property": "relaxed structure and formation energy", "method": {"name": "r²SCAN+rVV10", "program": "dft", "known_error": "On crystals of molecules or chains in our tests, it missed measured formation enthalpies by 0.07 eV per atom and volumes by 3% on average. Its competing phases and elements may have used any of our builds. Put on one zero, their energies agreed within 0.13 meV per atom in nine of ten, but about one magnetic run in fifty ended in another state."}, "notes": ["The values with spin–orbit coupling rest on a further run, with no atom moved. All the others leave it out.", "The hull is built from a list of measured and predicted phases of these elements, in the same method. Most of those were relaxed by a learned potential and then loosely by DFT, which in a few left the potential's cell as it was.", "A label such as S1 counts that element's sites, in the structure's order.", "Our list of phases has no other structure of this formula, so none was compared.", "The gap in r²SCAN+rVV10 is typically 20 to 30% too narrow, by our tests."], "structure": {"cell": {"a": 5.309, "b": 6.693, "c": 8.983, "alpha": 96.04, "beta": 94.38, "gamma": 109.51}, "sites": [["S", "1a", 0, 0, 0], ["S", "1a", 0.162, 0.5359, 0.6264], ["S", "1a", 0.5729, 0.0429, 0.402], ["S", "1a", 0.815, 0.558, 0.046], ["I", "1a", 0.2999, 0.0287, 0.7165], ["I", "1a", 0.4944, 0.5532, 0.3293], ["O", "1a", 0.0551, 0.0684, 0.1579], ["O", "1a", 0.0734, 0.5507, 0.0235], ["O", "1a", 0.1487, 0.5391, 0.4578], ["O", "1a", 0.2467, 0.9646, 0.9402], ["O", "1a", 0.2985, 0.3954, 0.6731], ["O", "1a", 0.3236, 0.0275, 0.4791], ["O", "1a", 0.3864, 0.7648, 0.696], ["O", "1a", 0.4686, 0.8293, 0.2814], ["O", "1a", 0.5711, 0.3879, -0.0082], ["O", "1a", 0.6168, 0.2099, 0.3071], ["O", "1a", 0.7731, 0.7573, 0.9732], ["O", "1a", 0.7922, 0.0402, 0.5029], ["O", "1a", 0.8282, 0.6293, 0.2189], ["O", "1a", 0.8826, 0.1057, 0.9005], ["O", "1a", 0.9072, 0.5212, 0.674]], "relaxed_in": "r²SCAN+rVV10", "before_relaxation": {"source": "a calculated one from the Materials Project", "space_group": "P1", "cell": {"a": 5.451, "b": 6.677, "c": 9.078, "alpha": 95.89, "beta": 94.46, "gamma": 109.14}, "sites": [["S", "1a", 0, 0, 0], ["S", "1a", 0.1642, 0.5351, 0.6274], ["S", "1a", 0.5727, 0.046, 0.4095], ["S", "1a", 0.8164, 0.5597, 0.0552], ["I", "1a", 0.2968, 0.028, 0.7189], ["I", "1a", 0.4987, 0.5573, 0.3334], ["O", "1a", 0.0597, 0.0716, 0.1548], ["O", "1a", 0.0677, 0.5502, 0.038], ["O", "1a", 0.1607, 0.5378, 0.4616], ["O", "1a", 0.2375, 0.9626, 0.9386], ["O", "1a", 0.2934, 0.3946, 0.6784], ["O", "1a", 0.3316, 0.0327, 0.4855], ["O", "1a", 0.3795, 0.7639, 0.6983], ["O", "1a", 0.47, 0.8331, 0.2899], ["O", "1a", 0.582, 0.3906, 0.0008], ["O", "1a", 0.6153, 0.213, 0.316], ["O", "1a", 0.781, 0.7577, 0.9785], ["O", "1a", 0.7851, 0.0402, 0.5077], ["O", "1a", 0.8218, 0.6346, 0.225], ["O", "1a", 0.8812, 0.1023, 0.9016], ["O", "1a", 0.9155, 0.5227, 0.6706]]}}, "values": {"formation_energy_eV_per_atom": -1.007, "energy_above_hull_meV_per_atom": 0, "cohesive_energy_eV_per_atom": 3.77, "band_gap_eV": 2.7, "gap_is_direct": false, "least_direct_gap_eV": 2.84, "density_g_per_cm3": 3.48, "volume_Å3_per_atom": 14.15, "magnetic_order": "none", "formation_energy_with_spin_orbit_eV_per_atom": -1.008, "band_gap_with_spin_orbit_eV": 2.7, "least_direct_gap_with_spin_orbit_eV": 2.84, "dimensions_of_bonding": 1, "is_polar": true, "nearest_neighbours_Å": {"S–O": 1.42, "I–O": 1.96}, "neighbours": {"S1, S2, S3 and S4": "4 O at 1.42 to 1.65 Å", "I1 and I2": "3 O at 1.96 to 2.22 Å", "O1, O2, O5, O9, O10, O12, O14 and O15": "1 S at 1.42 to 1.45 Å", "O3, O4, O6, O8 and O13": "1 S at 1.51 to 1.61 Å and 1 I at 1.99 to 2.22 Å (S–O–I 115 to 125°)", "O7": "1 S at 1.62 Å and 1 I at 1.96 Å (S–O–I 122°)", "O11": "2 S at 1.62 and 1.65 Å (123° apart)"}, "lowest_mixture_of_other_formulas": [{"formula": "S5I2O18", "space_group": "C2/c", "share_of_atoms": 0.893, "formation_energy_eV_per_atom": -1.038, "structure_is_from": "the Materials Project"}, {"formula": "SI2O6", "space_group": "C2/c", "share_of_atoms": 0.107, "formation_energy_eV_per_atom": -0.719, "structure_is_from": "the Materials Project"}], "energy_above_that_mixture_meV_per_atom": -3}, "notes_on_the_results": {"notes": ["DFT reaches this structure both by itself and after a learned potential has taken the relaxation's first steps. No distortion of lower symmetry was looked for, except any that an order of spins or orbitals brings, so the crystal may be unstable against one.", "Through their 4 O, S1 and S4 each share corners with 1 S (S–O–S 123°) and 1 I. Through their 4 O, S2 and S3 each share corners with 2 I. Through its 3 O, each I shares corners with 3 S.", "The strongest bonds, judged by their lengths, form chains, and the shortest contact between those is I–O at 2.53 Å.", "The formation energy is relative to orthorhombic S₈, solid I₂ and O₂ molecules.", "No moments survive from a start with parallel spins.", "The band gap is indirect, from the zone-boundary point k = (0.5, 0, 0) to the zone-boundary point k = (−0.5, 0.5, 0.5). The least direct gap lies at the zone-boundary point k = (0.5, −0.5, 0). Here k is in the reciprocal axes of the conventional cell."]}, "run_times": {"relaxation_and_ground_state": ["The learned potential PET-MAD, first guess at the structure, which DFT may not use (21 atoms): 18 s on 4 vCPUs (AMD EPYC).", "r²SCAN+rVV10 single point, 2 runs (21 atoms, 40 k-points, spin-polarised): 13 to 17 s each on 16 vCPUs (AMD EPYC).", "r²SCAN+rVV10 single point (21 atoms, 24 k-points): 13 s on 4 vCPUs (AMD EPYC).", "r²SCAN+rVV10 relaxation, 4 runs (21 atoms): from 13 s (24 k-points, 5 steps) to 27 s (140 k-points, 2 steps) on 16 vCPUs (AMD EPYC), summing to 82 s.", "r²SCAN+rVV10 single point with band energies, 2 runs (21 atoms, 40 k-points): 17 s (bands at 29 k-points) and 21 s (bands at 102 k-points) on 16 vCPUs (AMD EPYC).", "r²SCAN+rVV10+SOC single point with band energies (21 atoms, 24 k-points, bands at 13 k-points): 22 s on 16 vCPUs (AMD EPYC).", "Together these used 48 vCPU-minutes."]}}